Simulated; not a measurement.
{"formula": "Sc4O4S3", "space_group": "Amm2", "property": "elastic stiffness", "method": {"name": "r²SCAN, from the stresses under strains of about 1% with the atoms relaxed, at 0 K", "program": "dft", "known_error": "In our tests of r²SCAN on semiconductors and insulators without moments, the bulk modulus was typically 6% from the measured one (167 crystals), and the shear modulus 4%, mostly too high (57)."}, "notes": ["The constants are the independent ones, in Voigt's notation, with x along a and y in the plane of a and b.", "The first three moduli are a polycrystal's, as Hill's means of Reuss's and Voigt's bounds, and they give the sound speeds and the Debye temperature. The hydrostatic bulk modulus is a single crystal's, in the limit of zero pressure. The minimum conductivity is Cahill's estimate of what vibrations alone would carry in the same solid fully disordered, at high temperature, and isn't the crystal's.", "An elastically stable crystal can still have unstable vibrations.", "The remaining notes are on the crystal's structure and ground state.", "The gap in r²SCAN is typically 20 to 30% too narrow, by our tests."], "caution": "Some of these results are doubtful; see the notes after them.", "values": {"bulk_modulus_GPa": 118, "shear_modulus_GPa": 50.1, "young_modulus_GPa": 132, "poisson_ratio": 0.31, "elastically_stable": true, "elastic_constants_GPa": {"C11": 242, "C12": 73.7, "C13": 52.4, "C22": 251, "C23": 63.6, "C33": 197, "C44": 31.2, "C55": 18.4, "C66": 81.1}, "density_g_per_cm3": 3.63, "hydrostatic_bulk_modulus_GPa": 117, "bulk_modulus_bounds_GPa": [117, 119], "shear_modulus_bounds_GPa": [40.7, 59.5], "universal_anisotropy_index": 2.3, "bulk_over_shear_modulus": 2.35, "young_moduli_along_x_y_z_GPa": [214, 216, 175], "linear_compressibilities_along_x_y_z_per_TPa": [2.64, 2.29, 3.64], "longitudinal_sound_speed_km_per_s": 7.13, "transverse_sound_speed_km_per_s": 3.72, "mean_sound_speed_km_per_s": 4.16, "debye_temperature_K": 512, "minimum_lattice_thermal_conductivity_W_per_m_K": 1.4}, "structure": {"cell": {"a": 7.825, "b": 3.513, "c": 11.323}, "sites": [["Sc", "2a", 0, 0, 0], ["Sc", "2b", 0.5, 0, 0.0134], ["Sc", "4c", 0.2381, 0, 0.677], ["O", "2a", 0, 0, 0.5928], ["O", "2b", 0.5, 0, 0.6139], ["O", "4c", 0.2459, 0, 0.0767], ["S", "2a", 0, 0, 0.3191], ["S", "4c", 0.3642, 0, 0.3436]], "relaxed_in": "r²SCAN", "starting_structure": "a calculated one from the Alexandria database"}, "ground_state": {"method": "r²SCAN", "program": "dft", "energy_above_hull_meV_per_atom": 52, "magnetic_order": "none"}, "notes_on_the_results": {"notes": ["The crystal is so anisotropic that its polycrystal's shear modulus, and what follows from that, is only a rough guide."]}, "run_times": {"this_property": ["r²SCAN relaxation in a fixed cell for the elastic constants, 6 runs (11 atoms, 120 k-points): from 12 s (5 steps) to 17 s (6 steps) on 16 vCPUs (AMD EPYC), summing to 88 s.", "r²SCAN relaxation in a fixed cell for the elastic constants (11 atoms, 120 k-points, 2 steps): 18 s on 4 vCPUs (AMD EPYC).", "Together these used 25 vCPU-minutes."]}}